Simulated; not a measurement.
{"step": "Al(N(CH3)2)3* + RuF5* → Al(N(CH3)2)3F* + RuF4*", "face": "RuAl(110)", "about": "Part of a network of reactions for the thermal atomic layer deposition of RuAl on itself. The slab was cut from the crystal at rev-vdW-DF2's lattice (a = 2.993 Å), and is 6.3 Å thick, with its lowest 50% of atoms held and Al and Ru outermost. In rev-vdW-DF2 its surface energy is 42% above that of the lowest face that was tried, (100), at chemical potentials midway between those of the film's equilibria with its two neighbouring solids. In rev-vdW-DF2's tests of this slab with Cl, CO and an adatom, a finer k-mesh than the energies' moved an energy of adsorption by up to 0.007 eV (0.4%), a wider cell (where the site was the same) by 0.01 eV (0.6%), and more held layers by 0.05 eV (2.7%), where the percentages are of those energies' mean size. The clean slab has no moment in rev-vdW-DF2, but r²SCAN+rVV10 has a magnetic state that is 1 meV an atom lower, which isn't used.", "method": "Plane-wave PAW DFT in our DFT code. rev-vdW-DF2 made the structures and vibrations, from starts that learned potentials proposed, and r²SCAN+rVV10, optB88-vdW and RPBE are single points on those structures. optB88-vdW is close kin to rev-vdW-DF2, so their agreement shows little, and RPBE has no dispersion, so it binds large fragments too weakly. A star marks what is adsorbed. Each fragment is alone in its cell on a clean face, where a film that grows is crowded and rough. Energies are electronic, with no zero-point energy unless they say so. The slab is Al56Ru56, with its lowest 56 atoms held, in a cell of 1.77 nm² by 25 Å, with a dipole correction. Its k-mesh is 2×2 shifted for structures and 3×3 shifted for energies, which are extrapolated from a Gaussian smearing of 0.2 eV. Each energy had a search for lower electronic states. rev-vdW-DF2's also tested for a magnet, and the other methods have spin only where it found one. Wavenumbers are with the slab held still, so by the reduced mass the stretch of a bond to one of its atoms is too low, by up to about half where that atom is much the lighter. Reactants and products are each at their lowest found, and apart, from runs that aren't among those timed here. For a metal complex that any cycle doses, a whole silane, H2, O2, O3 and N2O, that is only among the forms in which it lands from the gas. Atoms count as bonded within 1.22 times the sum of their covalent radii plus 0.1 Å, and hollows of different stacking aren't told apart.", "search": "The learned potential PET-MAD began 18 scans and 40 guesses with the bonds half made, and refined the lowest, which it also tried at 24 other places. Another learned potential climbed from 32 copies of the lowest tops. DFT tried 2 of the lowest paths, and a lower one may exist. Moves between sites and conformers are taken to be faster than the step. One calculator jumped between all these structures, which is the likely cause of any warning on its trajectory's energy.", "known_errors": ["Against 15 barriers of small molecules on Ru, Rh, Ir and NiAl, derived from measurements (three are those of functionals that match molecular beams, one of them RPBE), the mean absolute error was 0.41 eV (46% of the mean size) in rev-vdW-DF2, 0.50 (55%) in r²SCAN+rVV10, 0.35 (39%) in optB88-vdW and 0.16 (18%) in RPBE. On average rev-vdW-DF2 put the 7 from the gas 0.56 eV (77%) too low, the 5 splittings on the surface 0.29 eV (31%) too low and the 3 recombinations 0.28 eV (22%) too high. In rev-vdW-DF2, 29 differences between them of over 0.2 eV (0.87 on average) were 58% off, and 86% had the right sign. So rev-vdW-DF2 missed our pass mark (0.2 eV and 25%, with differences under 50% off and 85% right in sign). RPBE met it. Trends between faces are barely tested. No measured case had a halogen, a precursor or a large ligand, or was on Mo or a silicide.", "In all 26 whole reactions that were checked against tabulated enthalpies (of metal halides, carbonyls and RuO₄), all four methods put the way from the gaseous precursor to the film too far uphill, by a mean 1.6 to 1.9 eV a molecule (47% to 57% of the mean size). Their spread doesn't show this error, and how it's shared among the steps is unknown.", "A random 162 steps were searched again on PET-MAD alone, about three times as hard and from another seed. In rev-vdW-DF2 its top was over 0.1 eV lower (about 14% of a typical barrier) in 24, and that much higher in 11. Only 10 of the lower ones were converged saddles that lead to the products, and those were at most 0.5 eV lower.", "As a test of the program alone, VASP made r²SCAN+rVV10 single points on the same structures for 1099 steps of smaller fragments without spin. Its barriers differed from our DFT code's by a mean 0.004 eV (0.6% of their mean size), and by at most 0.03."], "outcome": "On the lowest proposed path DFT found no saddle, and its start relaxed straight to the products. The top is no stationary point: DFT relaxed it with its reacting coordinates held where PET-MAD's path was highest, and with springs on any other bond within the adsorbate that was about to part.", "top_above_the_reactants_eV": {"rev-vdW-DF2": 0.36, "r²SCAN+rVV10": 0.35, "optB88-vdW": 0.27, "RPBE": 0.36, "range": "0.09 eV, 27% of their mean size (0.09 eV without RPBE)"}, "reaction_energy_eV": {"rev-vdW-DF2": -1.39, "r²SCAN+rVV10": -1.39, "optB88-vdW": -1.49, "RPBE": -1.14, "range": "0.35 eV, 26% of their mean size (0.10 eV without RPBE)", "signs": "agree"}, "rates": {"about": "By transition-state theory, at kT/h over the highest in free energy of the top and the two sides, with no tunnelling, diffusion or count of equivalent paths. Where two fragments meet, a constant is per site, and is to be multiplied by both coverages. The adsorbate's atoms vibrate harmonically on a rigid slab, with imaginary modes and those under 50 cm⁻¹ raised to that, which understates the entropy of what is loosely bound.", "°C": [200, 300, 400], "forward": {"rev-vdW-DF2_zero_point_change_to_the_top_eV": 0.03, "rev-vdW-DF2_prefactor_over_the_top_at_300_°C_per_s": "1.6e+13", "log10_rate_constant_per_s": {"rev-vdW-DF2": [9.0, 9.8, 10.3], "r²SCAN+rVV10": [9.1, 9.9, 10.4], "optB88-vdW": [10.0, 10.6, 11.0], "RPBE": [9.0, 9.8, 10.3], "range": [1.0, 0.8, 0.7], "range_without_RPBE": [1.0, 0.8, 0.7]}}, "backward": {"rev-vdW-DF2_zero_point_change_to_the_top_eV": -0.04, "rev-vdW-DF2_prefactor_over_the_top_at_300_°C_per_s": "3.1e+13", "log10_rate_constant_per_s": {"rev-vdW-DF2": [-4.8, -1.6, 0.7], "r²SCAN+rVV10": [-4.6, -1.4, 0.9], "optB88-vdW": [-4.9, -1.6, 0.7], "RPBE": [-2.1, 0.7, 2.6], "range": [2.8, 2.3, 1.9], "range_without_RPBE": [0.3, 0.2, 0.2]}}}, "in_rev-vdW-DF2": {"apart": {"Al(N(CH3)2)3*": "Al to 1 Al and 2 Ru; N to 1 Ru (×2); H to 1 Ru", "RuF5*": "Ru to 2 Al and 1 Ru; F to 1 Al (×4)", "Al(N(CH3)2)3F*": "Al to 1 Al and 2 Ru; N to 1 Ru (×2); N to 1 Al", "RuF4*": "Ru to 4 Al and 1 Ru; F to 1 Al (×4)"}, "along_the_path": {"top": {"eV_against_the_top_on_the_structures_mesh": 0.0, "parting_Ru29–F34_Å": 2.19, "forming_Al1–F34_Å": 2.25, "bonded": "Al to 1 Al and 2 Ru; N to 1 Ru (×2); Ru to 1 Al and 1 Ru; F to 1 Al (×4)"}, "after": {"eV_against_the_top_on_the_structures_mesh": -1.53, "parting_Ru29–F34_Å": 3.4, "forming_Al1–F34_Å": 1.78, "bonded": "Al to 1 Al; N to 1 Ru (×2); Ru to 2 Al and 2 Ru; F to 1 Al (×3); F to 1 Al and 1 Ru"}}, "at_the_top": {"bonds_to_the_slab_Å": {"Al1–Ru(s)": [2.66, 2.92], "Al1–Al(s)": [2.86], "N15–Ru(s)": [2.27], "N24–Ru(s)": [2.22], "Ru29–Ru(s)": [2.29], "Ru29–Al(s)": [3.0], "F30–Al(s)": [1.88], "F31–Al(s)": [1.84], "F33–Al(s)": [1.84], "F34–Al(s)": [1.91]}, "own_bonds_Å": {"Al1–N6": 1.84, "C2–N6": 1.45, "N6–C7": 1.44, "Al1–N15": 1.92, "C11–N15": 1.48, "N15–C16": 1.49, "Al1–N24": 1.95, "C20–N24": 1.48, "N24–C25": 1.47, "Ru29–F30": 2.1, "Ru29–F31": 2.07, "Ru29–F32": 1.97, "Ru29–F33": 2.12, "Al1–F34": 2.25, "Ru29–F34": 2.19}, "bader_charge_e": -2.06, "bader_charges_e": {"Al1": 2.35, "C2": 0.34, "N6": -1.28, "C7": 0.36, "C11": 0.3, "N15": -1.27, "C16": 0.29, "C20": 0.31, "N24": -1.24, "C25": 0.3, "Ru29": 1.28, "F30": -0.8, "F31": -0.79, "F32": -0.62, "F33": -0.8, "F34": -0.88}, "work_function_eV": {"clean": 4.91, "with_it": 4.73}, "d_band_centre_of_the_bonded_atoms_when_clean_eV": -0.83, "moment_of_the_cell_μB": 0.27, "largest_move_of_a_slab_atom_Å": 0.44, "wavenumbers_cm-1": "25i 50 52 62 78 84 90 102 117 124 133 147 154 162 170 176 188 193 196 200 210 219 221 236 243 259 266 273 297 304 314 319 323 330 343 347 361 365 377 384 384 404 459 464 504 511 546 581 897 899 962 997 1001 1047 1049 1055 1070 1087 1090 1094 1099 1121 1166 1184 1194 1229 1368 1381 1385 1388 1397 1399 1404 1407 1414 1421 1423 1427 1430 1437 1438 1444 1452 1461 2698 2841 2848 2855 2874 2875 2889 2905 2906 2910 2922 2941 2962 2977 2978 2996 3044 3087", "structure_Å": "Al1 0.00 0.00 2.44; C2 2.13 -1.19 4.07; H3 2.62 -1.23 3.08; H4 2.02 -2.23 4.42; H5 2.80 -0.66 4.77; N6 0.85 -0.52 3.99; C7 0.22 -0.36 5.28; H8 -0.03 -1.34 5.73; H9 0.89 0.16 5.99; H10 -0.71 0.22 5.20; C11 -2.82 0.77 2.95; H12 -2.70 1.71 2.39; H13 -3.87 0.44 2.81; H14 -2.67 0.96 4.03; N15 -1.90 -0.29 2.48; C16 -2.26 -1.51 3.24; H17 -3.22 -1.91 2.87; H18 -1.49 -2.28 3.16; H19 -2.38 -1.26 4.31; C20 2.01 2.03 2.87; H21 1.96 2.28 3.94; H22 2.63 1.14 2.74; H23 2.51 2.88 2.34; N24 0.65 1.84 2.32; C25 -0.16 2.96 2.80; H26 -1.17 2.98 2.36; H27 -0.26 2.93 3.90; H28 0.31 3.93 2.55; Ru29 0.58 -4.26 1.94; F30 -1.49 -3.98 1.75; F31 0.48 -6.32 2.10; F32 0.47 -3.84 3.86; F33 2.66 -4.58 2.12; F34 0.61 -2.07 1.81; Al(s) 0.69 -1.38 0.03; Ru(s) -1.82 -0.55 0.22; Ru(s) 0.74 1.21 0.19; Al(s) 0.66 -6.79 0.32; Ru(s) 0.86 -4.11 -0.32; Al(s) -1.85 -3.15 0.10; Al(s) 3.28 -4.94 0.42"}}, "notes": ["Whatever has over nine atoms other than H is in a wider cell than the rest. Each energy is taken against its own cell's clean slab.", "Another path has a saddle in rev-vdW-DF2, at +0.52 eV from this top.", "Past the top further bonds part, to give Al(N(CH3)2)3F* + RuF3* + F*, so the path doesn't end at the equation's products, and any backward rate follows only from detailed balance."], "doubts": ["Some of these results are doubtful; see the notes after them."], "notes_on_the_results": {"doubts": ["RuF4* has a moment, but r²SCAN+rVV10 would make the whole slab a magnet. So that method ran without spin, and its energy includes rev-vdW-DF2's change with spin, of -0.00 eV.", "The top has a moment, but r²SCAN+rVV10 would make the whole slab a magnet. So that method ran without spin, and its energy includes rev-vdW-DF2's change with spin, of -0.01 eV."]}, "run_times": ["a search for a fragment's poses with the learned potential PET-MAD (140 atoms): 1,698 s on 16 vCPUs (Intel Xeon).", "a search for a step's saddles with the learned potential PET-MAD (146 atoms): 3,058 s on 16 vCPUs (AMD EPYC).", "rev-vdW-DF2 search for a saddle and its ends in our DFT code, with the learned potential PET-MAD choosing the steps (146 atoms): 4,412 s on 16 vCPUs (AMD EPYC).", "rev-vdW-DF2 relaxation of a slab in our DFT code (112 atoms): 59 s on 16 vCPUs (Intel Xeon).", "rev-vdW-DF2 single point on a slab in our DFT code, with a search for lower electronic states, 3 runs (112 to 146 atoms): 43 to 1,091 s each on 16 vCPUs (AMD EPYC, Intel Xeon).", "r²SCAN+rVV10 single point on a slab in our DFT code, with a search for lower electronic states, 2 runs (112 to 146 atoms): 177 to 483 s each on 16 vCPUs (AMD EPYC, Intel Xeon).", "optB88-vdW single point on a slab in our DFT code, with a search for lower electronic states (112 atoms): 302 s on 16 vCPUs (Intel Xeon).", "RPBE single point on a slab in our DFT code, with a search for lower electronic states (112 atoms): 69 s on 16 vCPUs (AMD EPYC).", "searches for saddles and their ends with a learned potential, and not DFT (146 atoms): 20 s on one shared H100.", "rev-vdW-DF2 single point on a slab in our DFT code, with a search for lower electronic states (146 atoms): 847 s on 32 vCPUs (Intel Xeon).", "optB88-vdW single point on a slab in our DFT code, with a search for lower electronic states (146 atoms): 333 s on 32 vCPUs (AMD EPYC).", "RPBE single point on a slab in our DFT code, with a search for lower electronic states (146 atoms): 375 s on 32 vCPUs (Intel Xeon).", "rev-vdW-DF2 force constants of an adsorbate by finite differences in our DFT code, 6 runs (146 atoms): 2,183 to 5,586 s each on 16 vCPUs (AMD EPYC, Intel Xeon)."]}